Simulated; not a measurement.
{"material": "P-6m2 NbN(10-10) on P6₃/mmc Re(10-10)", "family": "joints between two conductors", "design": {"substrate": "Re", "film": "NbN P-6m2", "fit": 1}, "method": "One abrupt interface between two stoichiometric slabs in vacuum, at 0 K, with the film strained to the substrate. Indices are on the axes of each space group's standard setting. Each crystal was relaxed beforehand in r²SCAN+rVV10 in VASP. The learned potential PET-MAD ranked its faces and endings, and with D3 chose the arrangement, and but for magnetic metals and some other magnets set the film's thinning and inner displacements and each slab's far face, which DFT holds as they are. r²SCAN+rVV10 in our DFT code (PAW, 480 eV, dipole correction) relaxed up to 6 Å on each side of the interface, and the same atoms of each slab alone, for up to three pairs of endings. The values are those of the pair with the highest work of separation less the cost of its two cuts, which is the potential's less what the bare slabs gain in DFT.", "check_against_measurements": {"summary": "The works were compared with published values for 30 pairs. The 6 pairs of solid elements, whose values rest on estimated surface energies, were 0.27 J/m² off (root mean square), but the 24 of a metal on a carbide, nitride or boride, mostly measured as liquid drops and then raised by 28% (the median by which the solid metals' calculated surface energies exceed their liquids' measured surface tensions), were 1.3 J/m² too high on average, and their differences hardly beat predicting none (1.15 against 1.26 J/m²). The work functions of 41 faces, nearly all of elements, were 0.31 eV off, and 0.11 eV too low on average. Works between other compounds, and the distance, are unchecked. About a fifth of the library was added after this comparison: most of its magnets, ordered alloys and semimetals, every crystal of over 24 atoms, and those with Pr, Nd or a noble gas.", "properties": {"work of separation": {"bar": "missed, with an error in a change of 1.18 J/m², against a bar of 0.45 and 1.44 for predicting no change", "least_change_taken_as_resolved": "1.45 J/m²"}, "contact potential": {"bar": "missed, with an error in a change of 0.41 eV, against a bar of 0.30 and 0.82 for predicting no change", "least_change_taken_as_resolved": "0.45 eV"}}}, "warnings": ["Nothing tests how far the two crystals would react in time, or whether this interface could be grown. Other faces, endings or oxygen contents can give very different values."], "substrate": {"formula": "Re", "space_group": "P6_3/mmc", "lattice_lengths_A": [2.751, 2.751, 4.448], "face": "(10-10)", "cells_in_the_ending": 1, "outer_planes_before_relaxing": "Re, Re at 0.8 Å, Re at 2.4 Å", "bare_work_function_eV": 4.81}, "film": {"formula": "NbN", "space_group": "P-6m2", "lattice_lengths_A": [2.948, 2.948, 2.873], "face": "(10-10)", "cells_in_the_ending": 1, "outer_planes_before_relaxing": "N, Nb at 0.9 Å, N at 2.6 Å", "on_the_relaxed_bare_face": "each element's outermost atom lies at a depth of 0.0 Å for N and 0.6 Å for Nb", "note": "The lattice lengths are the unstrained crystal's, and the bare levels the strained film's.", "bare_work_function_eV": 5.58}, "fit": "3 cells of NbN(10-10) on 2 of Re(10-10), with [0001] along [1-210], in 24.5 Å² and 50 atoms; the film is strained by +0.6% and −4.2% in the plane and +0.9% along its normal", "values": {"work_of_separation_J_per_m2": 3.65, "shortest_distance_across_A": 1.97, "contact_potential_eV": 0.76}, "standard_errors": {}, "definitions": {"work_of_separation_J_per_m2": "The energy to part the interface into two relaxed slabs, with the film still strained.", "shortest_distance_across_A": "The shortest distance between an atom of the substrate and one of the film.", "contact_potential_eV": "The film's work function less the substrate's, on the bare faces that join."}, "search": ["the learned potential PET-MAD, with D3's dispersion, relaxed 32 placings, and has a work of separation of 3.91 J/m² for this one", "Re ends, before relaxing and in one cell of its face, in Re, Re at 0.8 Å, Re at 2.4 Å", "NbN ends, before relaxing and in one cell of its face, in N, Nb at 0.9 Å, N at 2.6 Å"], "other_endings": [], "bonding": "shortest distance across 1.97 Å (N–Re, the film's atom first); contacts within 1.17 times their covalent radii and 0.7 Å of both atoms' shortest: N–Re 12.3 per nm² at 1.97–2.20 Å, Nb–Re 8.2 per nm² at 3.37 Å", "structure": {"cell_A": [[2.751, 0.0, 0.0], [0.0, 8.896, 0.0], [0.0, 0.0, 36.0]], "symbols": "Re Re Re Re Re Re Re Re Re Re Re Re Re Re Re Re Re Re Re Re Nb N Nb N Nb N Nb N Nb N Nb N Nb N Nb N Nb N Nb N Nb N Nb N Nb N Nb N Nb N", "substrate_atoms": 20, "positions_from_the_learned_potential_A": [[0.0, 3.33, 6.5], [1.37, 1.11, 7.14], [1.37, 3.33, 8.72], [0.0, 1.11, 9.54], [2.75, 3.34, 11.14], [1.38, 1.11, 11.93], [1.38, 3.31, 13.53], [0.0, 1.11, 14.39], [0.0, 3.36, 15.84], [1.38, 1.11, 16.74], [0.0, 7.78, 6.5], [1.37, 5.56, 7.14], [1.37, 7.78, 8.72], [0.0, 5.56, 9.54], [2.75, 7.78, 11.14], [1.38, 5.56, 11.91], [1.38, 7.8, 13.53], [0.0, 5.56, 14.26], [0.0, 7.76, 15.85], [1.38, 5.55, 16.59], [0.0, 7.05, 29.5], [1.37, 8.53, 28.64], [0.0, 8.53, 26.94], [1.37, 1.12, 26.07], [0.0, 7.05, 24.35], [1.38, 8.53, 23.5], [0.0, 8.52, 21.79], [1.38, 1.12, 20.99], [0.0, 1.11, 19.28], [1.38, 8.62, 18.43], [0.0, 4.08, 29.5], [1.37, 5.57, 28.64], [0.0, 5.57, 26.94], [1.37, 7.05, 26.07], [0.0, 4.08, 24.35], [1.38, 5.57, 23.5], [0.0, 5.56, 21.75], [1.38, 7.06, 20.89], [0.0, 7.08, 19.13], [1.38, 5.56, 18.57], [0.0, 1.12, 29.5], [1.37, 2.6, 28.64], [0.0, 2.6, 26.94], [1.37, 4.08, 26.07], [0.0, 1.12, 24.35], [1.38, 2.6, 23.5], [0.0, 2.6, 21.79], [1.38, 4.06, 20.89], [0.0, 4.04, 19.13], [1.38, 2.5, 18.43]], "relaxed_positions_A": [[0.0, 3.33, 6.5], [1.37, 1.11, 7.14], [1.37, 3.33, 8.72], [0.0, 1.11, 9.54], [2.75, 3.34, 11.14], [1.38, 1.11, 11.94], [1.38, 3.34, 13.53], [-0.0, 1.11, 14.35], [0.0, 3.34, 15.84], [1.38, 1.11, 16.72], [0.0, 7.78, 6.5], [1.37, 5.56, 7.14], [1.37, 7.78, 8.72], [0.0, 5.56, 9.54], [2.75, 7.78, 11.14], [1.38, 5.56, 11.93], [1.38, 7.78, 13.53], [0.0, 5.56, 14.27], [0.0, 7.78, 15.84], [1.38, 5.56, 16.62], [0.0, 7.04, 29.51], [1.37, 8.52, 28.65], [-0.0, 8.52, 26.95], [1.37, 1.11, 26.08], [0.0, 7.04, 24.36], [1.38, 8.52, 23.5], [0.0, 8.51, 21.8], [1.38, 1.11, 21.0], [0.0, 1.11, 19.29], [1.38, 8.64, 18.45], [0.0, 4.08, 29.51], [1.37, 5.56, 28.65], [-0.0, 5.56, 26.95], [1.37, 7.04, 26.08], [0.0, 4.08, 24.36], [1.38, 5.56, 23.5], [0.0, 5.56, 21.76], [1.38, 7.06, 20.89], [0.0, 7.08, 19.15], [1.38, 5.56, 18.6], [0.0, 1.11, 29.51], [1.37, 2.59, 28.65], [-0.0, 2.59, 26.95], [1.37, 4.08, 26.08], [0.0, 1.11, 24.36], [1.38, 2.59, 23.5], [0.0, 2.6, 21.8], [1.38, 4.06, 20.89], [0.0, 4.04, 19.15], [1.38, 2.48, 18.45]], "largest_force_eV_per_A": 0.007}, "run_times": ["structure search with the learned potential PET-MAD and D3 (50 atoms): 110 s on 16 vCPUs (AMD EPYC).", "r²SCAN+rVV10 relaxation of a slab in our DFT code, 3 runs (20 to 50 atoms): 26 to 117 s each on 16 vCPUs (AMD EPYC).", "r²SCAN+rVV10 single point of a slab in our DFT code, 3 runs (20 to 50 atoms): 11 to 71 s each on 16 vCPUs (AMD EPYC, Intel Xeon)."]}